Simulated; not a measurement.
{"material": "amorphous SiO₂/largely crystalline HfO₂ with an oxide layer of 75% Sc and 25% Bi", "family": "dipole layers between amorphous silica and largely crystalline hafnia", "design": {"dopant": "Bi", "codopant": "Sc", "share": 75}, "added_cations_1e14_per_cm2": {"Bi": 1.81, "Sc": 5.44}, "method": "Learned potentials made this structure. NEP89 quenched the two films, and PET-MAD relaxed them, and then, with every mass set to 25 u, melted the middle of the stack at 5000 K, held it at 3200 K for 4.5 ps, cooled it to 1400 K in 9 ps and then to 100 K, and relaxed it. r²SCAN at 500 eV (PAW, Γ point, dipole correction) then relaxed it for up to 12 steps, towards 0.12 eV/Å. Atoms tagged 0 stayed where the potentials put them, and those tagged 2 moved as one body. The undoped stacks' and crystalline oxides' values were calculated beforehand in the DFT code, with the same PAW files. A threshold shift is the vacuum step of a blank, which is the same stack with a layer of HfO₂, less this stack's.", "check_against_measurements": "This method missed its check: for six elements, differences between mean shifts were 0.32 V off, where 0.25 was allowed and predicting no change gives 0.44. That supports a large change's direction, and not its size. The other quantities are unchecked. No measured shift was compared for Bi. Measured with Sc alone, in other stacks: −0.05 V for a whole film of its oxide, with fixed charge taken out (Adachi et al., ECS Transactions 11(4), 157, 2007).", "limits": "There is no silicon channel, gate metal or fixed charge, and the layer was put at the interface by hand. The potentials have no explicit long-range electrostatics. PET-MAD's energies favour large dipoles more than r²SCAN's do, so it probably exaggerates differences between layers. The slab's free faces can set its gap. The melt's height is fixed by an assumed volume for each oxide, which the added thickness mostly repeats.", "note": "This is one small glass. Its step scatters from glass to glass by 0.6 to 1.2 V, depending on the layer, so only the mean of many is a prediction. A state's shares are as the DFT code divides it among the atoms, and another division would give other shares.", "zero_of_the_shifts": "The blank only adds HfO₂ to HfO₂, which should shift nothing, yet its vacuum step lies 0.26 ± 0.05 V from that of the stack with no layer, for an unknown cause. So the zero of these shifts is unsure by about that much, and those from the blank were mostly more negative than the measured ones.", "threshold_shift_of_all_cells_V": {"mean": -0.292, "standard_error": 0.066, "cells": 126, "mean_from_the_stack_with_no_layer": -0.022}, "r2SCAN": {"vacuum_step_hafnia_less_silica_eV": -1.32, "slab_gap_eV": 4.02, "highest_filled_state_shares": {"Si": 0.0, "O": 0.85, "Hf": 0.03, "Sc": 0.03, "Bi": 0.09}, "lowest_empty_state_shares": {"Si": 0.01, "O": 0.38, "Hf": 0.01, "Sc": 0.08, "Bi": 0.52}, "threshold_shift_V": 0.054, "largest_force_left_eV_per_angstrom": 0.05, "dopants": {"Bi": {"effective_coordination_number": 4.32, "oxygen_bond_angstrom": 2.223, "share_of_its_oxygens_on_Si": 0.22, "share_of_its_oxygens_on_Hf": 0.56}, "Sc": {"effective_coordination_number": 4.73, "oxygen_bond_angstrom": 2.068, "share_of_its_oxygens_on_Si": 0.58, "share_of_its_oxygens_on_Hf": 0.38}}, "Si_O_Si_bridges": 42, "oxygens_on_one_Si": 13, "O_O_bonds": 0}, "structure_from_the_learned_potentials": {"cell_angstrom": [10.5, 10.5, 29.0], "elements": "Si O Si O O O O O O Si O O Si O O O Si O O O Si O O O Si O O O O O Si O Si Si Si Si Si Si O O O O O Si Si O O O Si O O Si O Si Si O O Si O Si O O O O Si O O O O O Si O O O O Hf O O O O Hf O O Hf O Hf Hf O O O O O Hf O Hf O Hf O Hf Hf Hf O Hf O Hf O Hf O Hf O O Hf O O Hf O Hf O O O O O O Hf Hf Hf Hf O O O O Hf O O O O O O O O O Hf O O O O Sc O O O O Sc Bi O Sc Sc Sc O O Bi O Sc O O", "tags": "11010110011110111000000011111010111100011100100100101001100110111001000112222112122212121111211211121212221122211211221112111221122222221111221211111111111111111111", "positions_angstrom": [[0.712, 2.371, 14.918], [7.807, 4.468, 15.24], [9.562, 9.841, 6.573], [8.008, 7.49, 15.717], [8.583, 8.67, 5.965], [0.924, 0.814, 14.786], [2.689, 0.563, 9.81], [3.155, 3.699, 8.129], [9.185, 4.072, 5.869], [7.109, 6.001, 11.874], [0.101, 0.457, 10.344], [0.331, 9.165, 12.29], [7.755, 8.151, 9.797], [2.905, 9.26, 7.861], [5.028, 8.034, 12.42], [5.468, 3.576, 9.674], [2.765, 9.486, 9.44], [1.441, 1.63, 7.564], [7.373, 2.01, 6.048], [2.531, 6.176, 7.578], [7.741, 3.559, 6.5], [5.068, 5.57, 7.858], [2.299, 7.861, 5.638], [6.284, 1.317, 8.32], [4.926, 10.085, 13.739], [1.335, 2.806, 9.889], [9.254, 8.697, 10.052], [5.914, 4.059, 17.879], [5.516, 3.096, 12.078], [8.574, 0.166, 7.59], [8.198, 2.939, 14.78], [7.752, 3.458, 8.155], [5.242, 9.118, 11.257], [6.733, 2.663, 9.188], [4.67, 4.27, 10.983], [7.135, 3.04, 12.008], [7.122, 0.737, 7.063], [2.515, 6.272, 5.961], [0.587, 4.054, 7.584], [5.508, 5.596, 11.682], [3.387, 3.843, 12.012], [4.107, 8.93, 10.132], [2.121, 0.061, 5.66], [1.067, 1.28, 5.995], [6.861, 7.719, 14.564], [4.037, 5.784, 5.484], [10.129, 0.573, 5.661], [1.428, 8.729, 9.966], [3.575, 5.255, 8.413], [0.416, 9.106, 7.085], [7.385, 6.972, 13.173], [7.108, 8.424, 6.664], [3.682, 5.958, 16.483], [5.492, 5.781, 6.298], [1.964, 9.177, 6.535], [6.682, 9.115, 10.525], [5.181, 10.491, 12.17], [1.657, 3.068, 8.3], [7.347, 8.009, 8.224], [1.469, 1.316, 10.588], [7.645, 6.692, 10.523], [6.373, 9.893, 6.505], [4.964, 4.618, 14.189], [3.633, 5.308, 10.035], [0.092, 9.347, 10.709], [0.985, 2.749, 5.286], [1.237, 5.369, 5.413], [7.535, 2.333, 10.593], [6.233, 7.219, 6.032], [6.572, 4.59, 5.972], [0.334, 4.105, 5.983], [7.673, 2.019, 16.039], [9.325, 6.793, 18.006], [2.322, 8.203, 21.894], [0.559, 3.27, 23.709], [4.071, 7.09, 22.18], [5.817, 5.683, 21.694], [0.583, 1.542, 20.057], [2.353, 1.601, 18.176], [7.575, 0.463, 23.645], [5.787, 0.176, 19.532], [4.067, 3.274, 23.707], [0.566, 0.461, 23.651], [4.065, 1.839, 22.182], [2.438, 6.07, 13.535], [0.571, 7.087, 22.187], [9.273, 5.438, 19.615], [7.563, 3.272, 23.704], [9.347, 1.674, 18.191], [0.818, 2.966, 16.395], [1.961, 6.776, 18.125], [4.108, 4.29, 19.682], [9.314, 4.422, 23.282], [6.278, 9.53, 17.532], [5.837, 5.463, 19.526], [2.31, 0.426, 21.697], [9.306, 0.205, 19.602], [2.274, 4.122, 18.038], [7.592, 2.826, 18.296], [2.313, 4.422, 23.282], [2.382, 0.14, 19.56], [5.815, 2.954, 21.887], [9.109, 5.712, 16.234], [4.064, 5.713, 23.648], [0.561, 1.836, 22.18], [4.077, 8.522, 23.708], [7.598, 8.148, 18.284], [0.457, 6.826, 20.101], [5.816, 4.423, 23.276], [7.571, 8.522, 23.706], [5.822, 8.206, 21.885], [0.508, 8.192, 18.54], [0.473, 4.299, 19.752], [9.314, 5.682, 21.701], [2.314, 5.456, 19.601], [3.441, 9.535, 14.01], [9.324, 9.675, 23.278], [9.325, 8.204, 21.893], [5.777, 1.519, 17.901], [1.905, 3.34, 14.189], [7.509, 9.529, 19.803], [0.576, 8.519, 23.714], [6.14, 6.664, 17.894], [4.023, 2.871, 18.197], [0.617, 2.771, 18.392], [7.566, 1.838, 22.176], [5.824, 9.672, 23.277], [7.602, 6.853, 20.007], [4.151, 1.564, 20.002], [5.819, 0.43, 21.694], [7.562, 5.715, 23.654], [7.571, 7.089, 22.181], [4.068, 0.463, 23.65], [2.312, 2.95, 21.897], [9.32, 0.429, 21.69], [2.308, 5.678, 21.698], [0.389, 5.658, 15.659], [7.51, 1.589, 19.96], [4.068, 6.781, 19.873], [6.333, 9.346, 14.48], [0.565, 5.711, 23.659], [2.323, 9.672, 23.282], [0.548, 9.563, 19.979], [9.313, 2.957, 21.888], [4.15, 9.549, 19.513], [7.818, 4.543, 12.042], [6.316, 0.508, 16.144], [5.053, 1.008, 14.61], [3.973, 3.288, 16.144], [9.336, 9.312, 18.042], [9.772, 2.91, 14.38], [1.643, 10.224, 13.342], [3.858, 7.875, 17.79], [7.531, 2.344, 13.417], [4.359, 6.433, 13.4], [5.376, 5.104, 16.096], [2.189, 4.73, 16.039], [1.822, 1.339, 12.157], [9.122, 4.25, 17.764], [1.507, 4.642, 12.447], [2.054, 9.336, 17.955], [4.181, 2.913, 13.915], [7.575, 4.265, 19.793], [5.52, 6.968, 15.023]]}, "structure_after_r2SCAN": {"cell_angstrom": [10.5, 10.5, 29.0], "elements": "Si O Si O O O O O O Si O O Si O O O Si O O O Si O O O Si O O O O O Si O Si Si Si Si Si Si O O O O O Si Si O O O Si O O Si O Si Si O O Si O Si O O O O Si O O O O O Si O O O O Hf O O O O Hf O O Hf O Hf Hf O O O O O Hf O Hf O Hf O Hf Hf Hf O Hf O Hf O Hf O Hf O O Hf O O Hf O Hf O O O O O O Hf Hf Hf Hf O O O O Hf O O O O O O O O O Hf O O O O Sc O O O O Sc Bi O Sc Sc Sc O O Bi O Sc O O", "tags": "11010110011110111000000011111010111100011100100100101001100110111001000112222112122212121111211211121212221122211211221112111221122222221111221211111111111111111111", "positions_angstrom": [[0.674, 2.46, 14.741], [7.773, 4.551, 15.029], [9.562, 9.841, 6.573], [7.961, 7.628, 15.574], [8.583, 8.67, 5.965], [0.9, 0.898, 14.721], [2.764, 0.569, 9.798], [3.155, 3.699, 8.129], [9.185, 4.072, 5.869], [7.111, 6.009, 11.797], [0.169, 0.411, 10.237], [0.269, 9.196, 12.263], [7.84, 8.15, 9.763], [2.905, 9.26, 7.861], [5.099, 8.104, 12.305], [5.454, 3.591, 9.62], [2.857, 9.492, 9.436], [1.441, 1.63, 7.564], [7.373, 2.01, 6.048], [2.531, 6.176, 7.578], [7.741, 3.559, 6.5], [5.068, 5.57, 7.858], [2.299, 7.861, 5.638], [6.284, 1.317, 8.32], [4.907, 10.139, 13.578], [1.348, 2.789, 9.886], [9.379, 8.617, 9.947], [5.857, 4.16, 17.66], [5.501, 3.138, 12.014], [8.574, 0.166, 7.59], [8.18, 3.017, 14.626], [7.752, 3.458, 8.155], [5.355, 9.18, 11.149], [6.717, 2.668, 9.161], [4.67, 4.282, 10.932], [7.112, 3.049, 11.939], [7.122, 0.737, 7.063], [2.515, 6.272, 5.961], [0.587, 4.054, 7.584], [5.511, 5.638, 11.58], [3.361, 3.826, 11.901], [4.272, 8.963, 9.982], [2.121, 0.061, 5.66], [1.067, 1.28, 5.995], [6.835, 7.823, 14.399], [4.037, 5.784, 5.484], [10.129, 0.573, 5.661], [1.57, 8.711, 10.059], [3.575, 5.255, 8.413], [0.416, 9.106, 7.085], [7.408, 7.001, 13.074], [7.108, 8.424, 6.664], [3.634, 6.057, 16.239], [5.492, 5.781, 6.298], [1.964, 9.177, 6.535], [6.845, 9.171, 10.525], [5.187, 10.563, 12.022], [1.657, 3.068, 8.3], [7.347, 8.009, 8.224], [1.512, 1.285, 10.552], [7.698, 6.686, 10.464], [6.373, 9.893, 6.505], [4.929, 4.721, 14.017], [3.608, 5.341, 10.024], [0.157, 9.323, 10.666], [0.985, 2.749, 5.286], [1.237, 5.369, 5.413], [7.522, 2.319, 10.549], [6.233, 7.219, 6.032], [6.572, 4.59, 5.972], [0.334, 4.105, 5.983], [7.657, 2.134, 15.904], [9.284, 6.91, 17.764], [2.26, 8.312, 21.632], [0.497, 3.379, 23.448], [4.008, 7.198, 21.919], [5.754, 5.792, 21.434], [0.542, 1.64, 19.807], [2.296, 1.712, 17.922], [7.513, 0.572, 23.384], [5.731, 0.273, 19.283], [4.004, 3.383, 23.446], [0.503, 0.57, 23.39], [4.002, 1.948, 21.921], [2.413, 6.089, 13.378], [0.508, 7.196, 21.926], [9.22, 5.553, 19.366], [7.5, 3.382, 23.444], [9.303, 1.801, 17.978], [0.742, 3.134, 16.183], [1.892, 6.886, 17.836], [4.053, 4.408, 19.451], [9.251, 4.531, 23.021], [6.224, 9.638, 17.301], [5.784, 5.566, 19.284], [2.247, 0.535, 21.436], [9.247, 0.307, 19.348], [2.231, 4.239, 17.806], [7.542, 2.938, 18.071], [2.25, 4.53, 23.021], [2.317, 0.246, 19.298], [5.752, 3.063, 21.626], [9.058, 5.827, 16.006], [4.001, 5.822, 23.387], [0.498, 1.945, 21.919], [4.015, 8.631, 23.448], [7.546, 8.252, 18.027], [0.41, 6.946, 19.839], [5.754, 4.532, 23.015], [7.508, 8.631, 23.445], [5.759, 8.315, 21.624], [0.445, 8.313, 18.275], [0.416, 4.417, 19.512], [9.252, 5.791, 21.44], [2.255, 5.586, 19.336], [3.446, 9.537, 13.877], [9.262, 9.784, 23.017], [9.262, 8.313, 21.632], [5.715, 1.624, 17.66], [1.849, 3.408, 13.988], [7.456, 9.63, 19.555], [0.513, 8.628, 23.453], [6.078, 6.768, 17.651], [3.964, 2.976, 17.975], [0.574, 2.891, 18.169], [7.504, 1.947, 21.915], [5.761, 9.78, 23.016], [7.549, 6.965, 19.749], [4.09, 1.674, 19.747], [5.756, 0.539, 21.434], [7.5, 5.824, 23.393], [7.508, 7.198, 21.92], [4.005, 0.572, 23.389], [2.25, 3.059, 21.636], [9.257, 0.538, 21.429], [2.245, 5.787, 21.438], [0.317, 5.793, 15.398], [7.441, 1.69, 19.712], [4.0, 6.902, 19.594], [6.334, 9.446, 14.301], [0.502, 5.82, 23.398], [2.26, 9.781, 23.021], [0.486, 9.665, 19.726], [9.251, 3.066, 21.627], [4.087, 9.661, 19.251], [7.804, 4.545, 11.977], [6.286, 0.617, 15.94], [4.984, 1.067, 14.447], [3.919, 3.374, 15.925], [9.273, 9.437, 17.778], [9.735, 2.957, 14.165], [1.596, 10.213, 13.338], [3.801, 7.99, 17.506], [7.482, 2.328, 13.332], [4.328, 6.52, 13.258], [5.344, 5.209, 15.898], [2.114, 4.881, 15.804], [1.816, 1.287, 12.127], [9.056, 4.378, 17.527], [1.492, 4.693, 12.23], [1.986, 9.457, 17.689], [4.122, 2.988, 13.807], [7.524, 4.378, 19.565], [5.492, 7.083, 14.858]]}, "run_times": ["melt and quench of 2 cells with the learned potential PET-MAD, 64 runs (164 atoms): 3,296 to 5,388 s each on 4 vCPUs (AMD EPYC).", "r²SCAN relaxation, 126 runs (164 atoms): 92 to 1,962 s each on 16 vCPUs (AMD EPYC, Intel Xeon).", "HSE06 single point, 4 runs (164 atoms): 405 to 858 s each on 16 vCPUs (AMD EPYC, Intel Xeon)."]}